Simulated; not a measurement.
{"formula": "NaNbS2", "space_group": "P6_3/mmc", "property": "Seebeck coefficient against doping and temperature", "of": {"carriers": "holes"}, "method": {"name": "Boltzmann equation at a constant relaxation time, on r²SCAN's bands with spin–orbit coupling", "program": "The DFT code and BoltzTraP2 26.3.1", "known_error": "In our tests on 18 doped crystals with gaps under 1 eV in r²SCAN, it missed 76 measured coefficients by 24 μV/K in the median, and nine in ten by under 100. Our checks add no k-points between the lines that a note describes, so a value can occasionally be off by several times what they show, above all where many bands cross near an edge, as in a supercell."}, "notes": ["Each mass is that of one parabolic band with as many holes and the same conductivity or Seebeck coefficient. Those are of the holes alone, and count the undoped crystal's own among them.", "The values without an axis are for grains of all orientations side by side.", "While one sign of carrier conducts, the coefficient depends on how the relaxation time changes with energy, and not on its length. The second set of values has scattering in proportion to the density of states, which in doped crystals missed measurements by more, nearly always falling short, and sometimes had the wrong sign.", "Doping only moves the Fermi level in the static crystal's bands, which is crude at 10²¹ per cm³. Phonon drag and polarons are left out, and whether the crystal can be so doped or so heated isn't calculated."], "caution": "Some of these results are doubtful; see the notes after them.", "values": {"net_doping_per_cm3": [1e+18, 1e+19, 1e+20, 1e+21], "seebeck_coefficient_microvolt_per_K": {"300 K": [438, 245, null, 47], "600 K": [530, 337, 160, 82], "900 K": [164, 389, 223, 110]}, "seebeck_coefficient_with_scattering_by_density_of_states_microvolt_per_K": {"300 K": [392, 201, null, 1], "600 K": [478, 283, null, null], "900 K": [401, 328, 145, null]}, "seebeck_coefficient_by_axis_microvolt_per_K": {"a": {"300 K": [439, 246, 88, 54], "600 K": [533, 341, 164, 96], "900 K": [208, 403, 237, 127]}, "c": {"300 K": [437, null, null, null], "600 K": [525, 333, null, null], "900 K": [null, null, null, null]}}, "conductivity_over_relaxation_time_1e18_per_ohm_m_s": {"300 K": [0.043, 0.42, 4.0, 32], "600 K": [0.041, 0.4, 3.9, 32], "900 K": [0.096, 0.39, 3.7, 31]}, "conductivity_over_relaxation_time_by_axis_1e18_per_ohm_m_s": {"a": {"300 K": [0.037, 0.37, 3.5, 35], "600 K": [0.036, 0.36, 3.5, 35], "900 K": [0.084, 0.35, 3.4, 34]}, "c": {"300 K": [0.054, null, 5.0, null], "600 K": [0.051, 0.5, null, null], "900 K": [null, null, null, null]}}, "undoped_seebeck_coefficient_microvolt_per_K": {"600 K": null, "900 K": null}, "undoped_seebeck_coefficient_with_scattering_by_density_of_states_microvolt_per_K": {"600 K": 519, "900 K": 348}, "undoped_seebeck_coefficient_by_axis_microvolt_per_K": {"a": {"600 K": -24, "900 K": -8}, "c": {"600 K": null, "900 K": null}}, "undoped_conductivity_over_relaxation_time_1e18_per_ohm_m_s": {"600 K": 0.0037, "900 K": 0.088}, "undoped_conductivity_over_relaxation_time_by_axis_1e18_per_ohm_m_s": {"a": {"600 K": 0.0031, "900 K": 0.075}, "c": {"600 K": 0.005, "900 K": 0.11}}, "undoped_carriers_of_each_sign_per_cm3": {"600 K": 4.6e+16, "900 K": 1.2e+18}, "fermi_level_below_the_valence_band_top_eV": {"300 K": [-0.07, 0.0, 0.11, 0.41], "600 K": [-0.19, -0.07, 0.09, 0.39], "900 K": [-0.29, -0.16, 0.05, 0.36]}, "conductivity_mass_in_electron_masses": {"300 K": [0.66, 0.67, 0.7, 0.87], "600 K": [0.69, 0.7, 0.72, 0.88], "900 K": [0.74, 0.74, 0.76, 0.91]}, "seebeck_mass_in_electron_masses": {"300 K": [0.65, 0.65, null, 1.6], "600 K": [0.68, 0.69, 0.72, 1.4], "900 K": [0.78, 0.79, 0.84, 1.4]}, "highest_power_factor_over_relaxation_time_1e10_W_per_m_K2_s": {"300 K": null, "600 K": 22, "900 K": 38}, "doping_at_that_power_factor_per_cm3": {"300 K": null, "600 K": 1e+21, "900 K": 1e+21}, "seebeck_coefficient_at_that_power_factor_microvolt_per_K": {"300 K": null, "600 K": 82, "900 K": 110}, "with_a_coefficient_of_at_least_100_microvolt_per_K": {"highest_power_factor_over_relaxation_time_1e10_W_per_m_K2_s": {"300 K": null, "600 K": 12}, "doping_at_that_power_factor_per_cm3": {"300 K": null, "600 K": 3e+20}, "seebeck_coefficient_at_that_power_factor_microvolt_per_K": {"300 K": null, "600 K": 100}}, "gap_of_these_bands_eV": 0.79}, "structure": {"cell": {"a": 3.416, "c": 14.148}, "sites": [["Na", "2a", 0, 0, 0], ["Nb", "2b", 0, 0, 0.25], ["S", "4f", "1/3", "2/3", 0.1402]], "relaxed_in": "r²SCAN", "starting_structure": "a measured one from the Crystallography Open Database"}, "ground_state": {"method": "r²SCAN", "program": "dft", "energy_above_hull_meV_per_atom": 0, "magnetic_order": "none"}, "notes_on_the_results": {"notes": ["The undoped crystal's own electrons and holes change the coefficient by 10 μV/K or more up to 10¹⁹ per cm³ at 900 K, and the second set's often at heavier doping and lower temperature too. Those values hang on the gap, and on giving electrons and holes the same relaxation time. r²SCAN usually makes a gap too narrow. HSE06 gives these bands a gap of 1.12 eV.", "The bands have a gap of 0.79 eV, against a gap of 0.79 eV without spin–orbit coupling.", "The sums count the calculated bands' states within 1.2 eV of the band edges, with BoltzTraP2's limit on the Fermi function's argument (fd._FD_XMAX) set to 60. For the second set, our script finds the mean squared velocity at each energy in bins of 0.005 meV, on up to eight randomly shifted k-meshes.", "BoltzTraP2 interpolated the bands from 235 k-points that symmetry leaves distinct, and misses further points near the edges by about 1 meV. The crystal's lattice planes lie up to 14.1 Å apart, so each k-point near a band edge was put on a line of 12 across the zone, at right angles to those planes. As a check, the sums were repeated with lines of half as many, and with a Fourier series that is smoother from one line to the next, each time with other random shifts. That changes the given tables of Seebeck coefficients and conductivities by 5% or less, with a coefficient's size taken as at least 86 μV/K and at most 500. Any that it changes by over 5%, or doesn't give, is null, as is an axis's coefficient wherever its conductivity is. So is any mass or power factor that rests on one, or itself changes by over 10%, or whose best doping isn't settled.", "The undoped values hang on the gap, and the coefficient above all on the assumption that electrons and holes have the same relaxation time. At 600 K they hold only for a perfect crystal, since a real one's defects can outnumber so few carriers. At 300 K so few carriers cross the gap that they aren't given.", "The highest power factor is sought among the dopings of 10¹⁷ to 10²¹ per cm³ that give the coefficient the carriers' own sign, and leave the Fermi level within 0.5 eV of the gap. At 600 and 900 K it is still rising at one of those limits. At 600 K its coefficient is under 100 μV/K in size, so the carriers' own conduction of heat would leave a poor thermoelectric.", "The remaining notes are on the crystal's structure and ground state.", "At its size, the gap in r²SCAN is typically 20 to 40% too narrow, by our tests, and can be under half the real one."]}, "run_times": {"this_property": ["r²SCAN+SOC single point with band energies, 2 runs (8 atoms, 162 k-points): 6 s (bands at 32 k-points) and 14 s (bands at 104 k-points) on 16 vCPUs (AMD EPYC).", "r²SCAN+SOC single point with band energies (8 atoms, 162 k-points, bands at 145 k-points): 2.1 min on 4 vCPUs (Intel Xeon).", "BoltzTraP2, band interpolation and Boltzmann transport, 3 runs (8 atoms, 10 bands): from 15 s (136 irreducible k-points) to 25 s (235 irreducible k-points) on 4 vCPUs (AMD EPYC), summing to 59 s.", "Together these used 18 vCPU-minutes."]}}